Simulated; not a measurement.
{"formula": "Rb2CeCl8", "space_group": "C2/m", "property": "orbital make-up of the electronic states", "method": {"name": "r²SCAN+rVV10, with Löwdin's projections of the states", "program": "our DFT code", "known_error": "In our tests on 61 crystals, our DFT code and VASP agreed within 0.05 eV on a centre and 1 point on a share nine times in ten, but another choice of orbitals often changes a share by 10 to 60% of itself, and typically moves a centre by 0.1 eV, or by 0.3 for an early metal's d and 0.7 for a metal's p."}, "notes": ["Our DFT code projects the states on free atoms' orbitals, made orthogonal by Löwdin's method, and our own script averages over energy, so counts and shares are approximate.", "A shell's centre is the mean energy of the middle 80% of its filled states, over all its element's atoms, and its marks are the means around their 10% and 90% points. Its count includes its share of the bonds, so a formally empty shell has one too.", "Energies are from the valence-band top, and states are counted down to −12 eV, or −17 for Rb 4p, Ce 5d and Cl 3p. A shell may have gaps between its marks, so its centre is a mean and needn't be a level. Weight in a distant band can pull a mark far out, and the centre too.", "The shares of the highest filled and the lowest empty state are means over any states that are degenerate with them. Those within 0.3 eV can differ, since a flatter band nearby can outweigh that state.", "The rest of the states lies in shells that aren't named, such as most elements' outer s, or in no orbital, as between the atoms. Most metals' empty p shells aren't projected on, so their neighbours' counts and shares take in part of that weight.", "The d shell of Ce is wide enough to take in part of the neighbours' states, so its weight in the filled states can be too high.", "These states are calculated without spin–orbit coupling, which would split Ce 4f and Rb 4p.", "The remaining notes are on the crystal's structure and ground state.", "The gap of a halide in r²SCAN+rVV10 is typically 25 to 35% too narrow, by our tests."], "caution": "The crystal's structure or ground state is in some doubt; see the notes after the results.", "values": {"filled_shells": {"Rb 4p": {"electrons_per_atom": 6.0, "centre_eV": -8.84, "lower_mark_eV": -8.9, "upper_mark_eV": -8.8}, "Ce 5d": {"electrons_per_atom": 2.0, "centre_eV": null, "lower_mark_eV": null, "upper_mark_eV": -1.6}, "Ce 4f": {"electrons_per_atom": 1.0, "centre_eV": -1.02, "lower_mark_eV": -1.3, "upper_mark_eV": -0.6}, "Cl 3p": {"electrons_per_atom": 5.3, "centre_eV": -1.44, "lower_mark_eV": -3.4, "upper_mark_eV": -0.5}}, "shares_within_0.3_eV_of_the_valence_band_top_percent": {"Cl 3p": 97, "Ce 4f": 2, "the rest": 1}, "shares_within_0.3_eV_of_the_conduction_band_bottom_percent": {"Ce 4f": 96, "Cl 3p": 3}, "shares_of_the_highest_filled_state_percent": {"Cl 3p": 95, "Ce 4f": 5}, "shares_of_the_lowest_empty_state_percent": {"Ce 4f": 100}}, "structure": {"cell": {"a": 10.148, "b": 9.109, "c": 8.286, "beta": 111.77}, "sites": [["Rb", "4i", 0.2334, 0, 0.6225], ["Ce", "2a", 0, 0, 0], ["Cl", "4i", 0.2629, 0, 0.0168], ["Cl", "4i", 0.4281, 0, 0.3738], ["Cl", "8j", 0.0647, 0.1919, 0.2566]], "relaxed_in": "r²SCAN+rVV10", "starting_structure": "a calculated one from the Alexandria database"}, "ground_state": {"method": "r²SCAN+rVV10", "program": "our DFT code", "energy_above_hull_meV_per_atom": 50, "magnetic_order": "none"}, "notes_on_the_results": {"notes": ["Part of Ce 5d lies far down, among the s bands, which pull its lower mark down to −13.6 eV, and can pull its centre too, which comes out at −3.75 eV, so neither is given as a value.", "The highest energy at which Rb 4p holds most of the states is −8.75 eV, and the next band begins 3.50 eV above that.", "The remaining notes are on the crystal's structure and ground state.", "The crystal's relaxation moved far from the starting structure."]}, "run_times": {"this_property": ["Our DFT code, r²SCAN+rVV10 single point with density of states (11 atoms, 4×4×4 k-mesh, 648-point k-mesh for the density of states): 22 s on 16 vCPUs (AMD EPYC)."]}}